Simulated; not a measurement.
{"formula": "ZnAl2Te4", "space_group": "I-4", "property": "surface energy and band edges", "of": {"face": "(1 0 3)", "terminations": ["Te, with Al at 0.45 Å beneath it as cut", "Te, with Zn at 0.44 Å beneath it as cut"]}, "method": {"name": "r²SCAN+rVV10 on a slab", "program": "dft"}, "notes": ["The cut breaks 4.6 Al–Te (2.63 Å) and 1.5 Zn–Te (2.65 Å) bonds per nm², for the two new faces together.", "The slab's two sides differ, so its energy and stress are their means, and any pair of numbers is in the order of the terminations.", "The slab is bare and stoichiometric. A learned potential (PET-OMat) chose its cut.", "The values leave out spin–orbit coupling.", "The remaining notes are on the crystal's structure and ground state.", "The gap in r²SCAN+rVV10 is typically 20 to 30% too narrow, by our tests.", "With spin–orbit coupling a gap in r²SCAN+rVV10 is usually too narrow, so it needn't be nearer the real one than the gap without."], "caution": "Some of these results are doubtful; see the notes after them.", "values": {"mean_surface_energy_J_per_m2": null, "ionisation_energy_eV": null, "electron_affinity_eV": null}, "structure": {"cell": {"a": 6, "c": 11.829}, "sites": [["Zn", "2a", 0, 0, 0], ["Al", "2b", 0, 0, 0.5], ["Al", "2c", 0, 0.5, 0.25], ["Te", "8g", 0.2349, 0.2617, 0.6328]], "relaxed_in": "r²SCAN+rVV10", "starting_structure": "a calculated one from the Materials Project", "slab": {"atoms": 42, "thickness_A": 19.8, "surface_cell": {"a": 6.0, "b": 11.18, "gamma": 105.6}}}, "ground_state": {"method": "r²SCAN+rVV10", "program": "dft", "energy_above_hull_meV_per_atom": 0, "magnetic_order": "none"}, "notes_on_the_results": {"notes": ["As cut, the slab has an electric field inside, from a polar cut or from charge that passes between its sides, and it wasn't relaxed. Another termination of this face needn't have one. Such a field tilts a slab's levels, and makes its energy depend on its thickness. So its figures are unreliable, and none is given as a value."], "on_the_method": {"known_error": "None applies, since it gives no value."}}, "run_times": {"this_property": ["The learned potential PET-OMat, first guess at the structure, which DFT may not use (7 atoms): 9 s on 4 vCPUs (AMD EPYC).", "The learned potential PET-OMat, screening and relaxations of candidate slabs, 4 runs (at most 128 atoms): from 41 s (1 face) to 6.2 min (14 faces) on 16 vCPUs, summing to 9.7 min.", "r²SCAN+rVV10 single point, 28 runs: from 11 s (14 atoms, 36 k-points) to 5.5 min (84 atoms, 25 k-points, cell with vacuum) on 16 vCPUs (AMD EPYC), summing to 34 min.", "r²SCAN+rVV10 single point, 7 runs: from 9 s (7 atoms, 72 k-points) to 50 s (7 atoms, 1,024 k-points) on 4 vCPUs, summing to 2.2 min.", "r²SCAN+rVV10 relaxation in a fixed cell, 8 runs (cell with vacuum): from 31 s (28 atoms, 6 k-points, 5 steps) to 2.5 min (84 atoms, 4 k-points, 6 steps) on 16 vCPUs (AMD EPYC), summing to 12 min.", "r²SCAN+rVV10 single point with band energies, 4 runs (cell with vacuum): from 1.7 min (42 atoms, 8 k-points, bands at 18 k-points) to 4.3 min (84 atoms, 9 k-points, bands at 14 k-points) on 16 vCPUs (AMD EPYC), summing to 14 min.", "r²SCAN+rVV10 single point with band energies, 2 runs (7 atoms, bands at 1 k-point): 5 s (32 k-points) and 10 s (4×4×4 k-mesh) on 4 vCPUs (AMD EPYC).", "HSE06 single point with band energies (7 atoms, 4×4×4 k-mesh, bands at 2 k-points): 20 s on 16 vCPUs (AMD EPYC).", "HSE06 single point, 2 runs (cell with vacuum): 12 min (28 atoms, 6 k-points) and 25 min (56 atoms, 2 k-points) on 16 vCPUs.", "HSE06 single point, 2 runs (56 atoms, 4 k-points, cell with vacuum): 44 to 51 min each on 32 vCPUs (AMD EPYC).", "Together these used 80 vCPU-hours.", "These runs were for 8 cuts of its faces together."]}}